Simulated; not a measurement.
{"formula": "Cu2NiCr3Se8", "space_group": "R-3m", "property": "orbital make-up of the electronic states", "method": {"name": "r²SCAN, with Löwdin's projections of the states", "program": "our DFT code", "known_error": "In our tests on 61 crystals, our DFT code and VASP agreed within 0.05 eV on a centre and 1 point on a share nine times in ten, but another choice of orbitals often changes a share by 10 to 60% of itself, and typically moves a centre by 0.1 eV, or by 0.3 for an early metal's d and 0.7 for a metal's p."}, "notes": ["Our DFT code projects the states on free atoms' orbitals, made orthogonal by Löwdin's method, and our own script averages over energy, so counts and shares are approximate.", "A shell's centre is the mean energy of the middle 80% of its filled states, over all its element's atoms, and its marks are the means around their 10% and 90% points. Its count includes its share of the bonds, so a formally empty shell has one too.", "Energies are from the Fermi level, and states are counted down to −12 eV, or −17 for Cr 3d and Se 4p. A shell may have gaps between its marks, so its centre is a mean and needn't be a level. Weight in a distant band can pull a mark far out, and the centre too.", "Densities of states are of both spins, and are converged to about 5%, except beside narrow peaks and in dips. Those at the Fermi level are averaged over about 0.1 eV, so beside a steep edge they take in its tail.", "The rest of the states lies in shells that aren't named, such as most elements' outer s, or in no orbital, as between the atoms. Most metals' empty p shells aren't projected on, so their neighbours' counts and shares take in part of that weight.", "These states are calculated without spin–orbit coupling, which would split Se 4p.", "The remaining notes are on the crystal's structure and ground state.", "Without a U, r²SCAN can turn an insulating sulfide or selenide with moments into a metal, as r²SCAN did GaV₄S₈ in our tests, though most such metals had no gap in HSE06 either.", "r²SCAN can give a metal moments that are too large, or that the real one lacks, and can choose the wrong order."], "caution": "The crystal's structure or ground state is in some doubt; see the notes after the results.", "values": {"filled_shells": {"Cu 3d": {"electrons_per_atom": 9.6, "centre_eV": -2.39, "lower_mark_eV": -3.8, "upper_mark_eV": -1.1}, "Ni 3d": {"electrons_per_atom": 8.6, "centre_eV": -2.51, "lower_mark_eV": -4.0, "upper_mark_eV": -1.4}, "Cr 3d": {"electrons_per_atom": 4.8, "centre_eV": -2.16, "lower_mark_eV": -5.0, "upper_mark_eV": -0.9}, "Se 4p": {"electrons_per_atom": 4.6, "centre_eV": -3.23, "lower_mark_eV": -5.3, "upper_mark_eV": -0.9}}, "states_at_the_fermi_level_per_eV_per_atom": 0.31, "mean_states_per_eV_per_atom_in_ranges_from_the_fermi_level": {"−1.5 to 0 eV": 0.83, "−0.3 to 0 eV": 0.35, "0 to 0.3 eV": 0.34, "0 to 1.5 eV": 0.24}, "shares_at_the_fermi_level_percent": {"Se 4p": 64, "Cu 3d": 12, "Cr 3d": 11, "Ni 3d": 8, "the rest": 4}, "states_at_the_fermi_level_per_eV_per_atom_of_its_element": {"Cu 3d": 0.26, "Ni 3d": 0.35, "Cr 3d": 0.16, "Se 4p": 0.34}}, "structure": {"cell": {"a": 7.251, "c": 18.037}, "sites": [["Cu", "6c", 0, 0, 0.3732], ["Ni", "3a", 0, 0, 0], ["Cr", "9d", 0.5, 0, 0.5], ["Se", "6c", 0, 0, 0.2422], ["Se", "18h", 0.1545, 0.8455, 0.0836]], "relaxed_in": "r²SCAN", "starting_structure": "a calculated one from the Materials Project"}, "ground_state": {"method": "r²SCAN", "program": "our DFT code", "energy_above_hull_meV_per_atom": 13, "magnetic_order": "antiferromagnetic", "kind_of_order_is_decided_in_this_method": false}, "notes_on_the_results": {"notes": ["Within 1.5 eV of the Fermi level the density of states, per eV and atom and averaged over about 0.1 eV, is highest (1.49) at −1.45 eV. Unaveraged, it is under 0.002, as in a gap or a very light band, from about +1.23 to +1.53 eV.", "The remaining notes are on the crystal's structure and ground state.", "The magnetic order is undecided, since the lowest states are too close to rank with confidence."]}, "run_times": {"this_property": ["Our DFT code, r²SCAN single point with density of states (28 atoms, 6×6×6 k-mesh, 11×11×11 k-mesh for the density of states, spin-polarised): 6.9 min on 16 vCPUs (AMD EPYC)."]}}